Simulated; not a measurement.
{"formula": "ZnFeRhO4", "space_group": "Imma", "property": "lattice thermal conductivity", "of": {"temperature_K": 600}, "method": {"name": "the phonons' Boltzmann equation with three-phonon, four-phonon and isotope scattering but none by spins, and wave-like tunnelling between branches, on forces from r²SCAN+U", "program": "The DFT code, phono3py 4.13 and FourPhonon 1.3, with our own scripts for the force constants", "known_error": "In our test of r²SCAN near 300 K on 44 crystals that are bonded in three dimensions, it lay typically 13% above single crystals' measured values and 50% above polycrystals', and one in ten was off by a factor of 2. None of those was a metal or a magnet, or held hydrogen."}, "notes": ["The conductivity is a mean over directions, for the perfect lattice as it is at 0 K, whether or not that survives to this temperature.", "The force constants were fitted to the forces in 50 randomly displaced supercells, with Born charges found by perturbation theory with PBEsol+U, on the crystal as relaxed in that, with a U of 3.5 eV on Fe.", "The strongest bonds set the cubic forces' share, which says little of a loosely held atom.", "The carriers' medians are weighted by the heat that each mode carries, and that of the free path needn't be the product of the other two. These medians follow whichever modes still carry the heat, so more scattering can raise them.", "Branches are counted from the lowest at each wavevector.", "The phonons' mesh has 630 wavevectors, and a listed mode's share of the heat is that of all its equivalent wavevectors together. The modes nearest Γ also stand for the longer waves that the mesh misses, so their shares, and those of the lowest frequencies, depend on the mesh.", "Tunnelling between branches is in the conductivity, and is left out of the shares of the heat and of the medians.", "The crystal is taken as perfectly ordered, and any mixing of its elements on one kind of site, as in a solid solution, would usually lower the conductivity, and greatly if their masses differ widely.", "An element's sites are numbered in the order in which the structure lists them.", "The heat capacity and the diffusivity too are the vibrations' alone.", "Wavevectors q are in the reciprocal axes of the conventional cell.", "The remaining notes are on the crystal's structure and ground state.", "In our tests on oxides, the gap in r²SCAN with a U missed measured ones by 0.5 eV on average, and was about as often too wide as too narrow.", "r²SCAN+U can choose the wrong magnetic order, or give one to a crystal that really has none."], "values": {"conductivity_W_per_m_K": 11, "conductivity_by_axis_W_per_m_K": {"a": 11, "b": 13, "c": 9.6}, "isotopically_pure_conductivity_W_per_m_K": 11, "conductivity_in_100_nm_grains_W_per_m_K": 6.6, "conductivity_by_axis_within_one_100_nm_grain_W_per_m_K": {"a": 6.5, "b": 7.8, "c": 5.4}, "frequency_below_which_heat_is_carried_in_100_nm_grains_cm-1": {"50%": 86, "90%": 238}, "percent_of_heat_by_the_lowest_three_branches_in_100_nm_grains": 72, "lattice_thermal_diffusivity_mm2_per_s": 3.1, "isochoric_heat_capacity_MJ_per_m3_K": 3.54, "heat_carriers": {"median_free_path_nm": 66, "median_speed_km_per_s": 3.1, "median_lifetime_ps": 19, "percent_of_heat_capacity_that_carries_half_the_heat": 0.64}, "frequency_below_which_heat_is_carried_cm-1": {"50%": 66, "90%": 189}, "percent_of_heat_by_frequency_cm-1": {"0 to 50": 32, "50 to 100": 43, "100 to 150": 11, "150 to 200": 6, "200 to 250": 3, "250 to 300": 2, "over 300": 3}, "percent_of_heat_by_branch": {"1": 27, "2": 34, "3": 23, "4": 1, "5": 1, "6": 1, "7 to 42": 14}, "modes_that_carry_the_most_heat": [{"branch": 3, "at": "q = (0, 1/7, 0)", "equivalent_wavevectors": 2, "frequency_cm-1": 55, "speed_km_per_s": 7.0, "lifetime_ps": 37, "percent_of_heat": 3.0}, {"branch": 2, "at": "q = (1/9, 1/7, 0)", "equivalent_wavevectors": 4, "frequency_cm-1": 36, "speed_km_per_s": 3.6, "lifetime_ps": 84, "percent_of_heat": 2.8}, {"branch": 2, "at": "q = (1/9, 1/7, 1/5)", "equivalent_wavevectors": 8, "frequency_cm-1": 43, "speed_km_per_s": 3.4, "lifetime_ps": 49, "percent_of_heat": 2.7}, {"branch": 3, "at": "q = (1/9, 1/7, 1/5)", "equivalent_wavevectors": 8, "frequency_cm-1": 83, "speed_km_per_s": 6.2, "lifetime_ps": 13, "percent_of_heat": 2.4}, {"branch": 3, "at": "q = (1/9, 0, 0)", "equivalent_wavevectors": 2, "frequency_cm-1": 42, "speed_km_per_s": 6.5, "lifetime_ps": 46, "percent_of_heat": 2.3}, {"branch": 3, "at": "q = (0, 1/7, 1/5)", "equivalent_wavevectors": 4, "frequency_cm-1": 75, "speed_km_per_s": 6.5, "lifetime_ps": 19, "percent_of_heat": 2.1}, {"branch": 3, "at": "q = (1/9, 1/7, 0)", "equivalent_wavevectors": 4, "frequency_cm-1": 66, "speed_km_per_s": 6.5, "lifetime_ps": 19, "percent_of_heat": 2.1}, {"branch": 3, "at": "q = (0, 0, 1/5)", "equivalent_wavevectors": 2, "frequency_cm-1": 50, "speed_km_per_s": 6.2, "lifetime_ps": 31, "percent_of_heat": 2.0}], "heat_capacity_weighted_anharmonic_linewidth_percent_of_frequency": 2.4, "cubic_forces_at_classical_thermal_displacements_percent_of_harmonic": 23, "four_phonon_percent_of_heat_carrying_phonons_scattering": 9, "tunnelling_percent_of_conductivity": 5}, "structure": {"cell": {"a": 5.958, "b": 6.068, "c": 8.411}, "sites": [["Zn", "4e", 0, 0.25, 0.6312], ["Fe", "4c", 0.25, 0.25, 0.25], ["Rh", "4a", 0, 0, 0], ["O", "8h", 0, 0.0227, 0.2439], ["O", "8i", 0.2309, 0.25, 0.0084]], "relaxed_in": "r²SCAN+U (U = 2.5 eV on Fe)", "starting_structure": "a calculated one, made by putting other elements into a structure from the Materials Project or the Crystallography Open Database and relaxing it with the learned potential PET-OMat"}, "ground_state": {"method": "r²SCAN+U", "program": "dft", "energy_above_hull_meV_per_atom": 0, "magnetic_order": "antiferromagnetic"}, "notes_on_the_results": {"notes": ["The forces are those of the antiferromagnetic state that was calculated, at 0 K. Its spins then have less symmetry than the crystal, so the fit averages the force constants over their domains, and misses the harmonic forces by 0.3%. Heat that the spins carry is left out, and so is their scattering of phonons. That scattering would lower the lattice's part, above all where the spins are disordered. In our test at 300 K, MnF₂, MnO and MnTe, and NiO and Fe₂O₃ with a U, came out at 0.7 to 1.4 times their measured conductivities, but Cr₂O₃ at 3.4 times.", "The conductivity would be 10% higher without four-phonon scattering, and unchanged in the relaxation-time approximation.", "Our own correction for the longest sound waves, which phono3py's mesh samples poorly, gives 14% of the conductivity.", "The grains' walls are taken to scatter every phonon. The conductivity in grains includes 0.53 W/(m K) of tunnelling, which was calculated again with the walls' scattering added to the modes' widths. The values by axis within one grain include tunnelling.", "Tunnelling isn't calculated again for the mean values without four-phonon scattering and with one isotope of each element, but is held at 0.52 W/(m K).", "By the fitted force constants, the lowest optical mode at Γ is 132 cm⁻¹, with 44% of its kinetic energy on Rh, 35% on Zn and 17% on O (10% on O1); and the lowest mode of the waves that double the cell, at q = (1/2, 0, 1/2), is 85 cm⁻¹, moving the atoms mostly along b, with 38% of its kinetic energy on Rh, 22% on Fe, 21% on Zn and 19% on O (10% on O2). A mode can be low because its atoms are heavy, so these shares needn't show which atom is held most loosely.", "A separate calculation of its harmonic spectrum, by frozen waves, found no imaginary mode at its own wavevectors."]}, "run_times": {"this_property": ["Drawing of randomly displaced supercells: 2 s on 4 vCPUs (AMD EPYC).", "r²SCAN+U single point, 54 runs (spin-polarised): from 23 s (84 atoms, 6 k-points) to 3.1 min (140 atoms, 12 k-points) on 16 vCPUs (AMD EPYC), summing to 58 min.", "PBEsol+U single point (28 atoms, 32 k-points, spin-polarised): 21 s on 4 vCPUs (AMD EPYC).", "PBEsol+U single point, 2 runs (28 atoms, spin-polarised): 24 s (192 k-points) and 24 s (147 k-points) on 16 vCPUs (AMD EPYC).", "PBEsol+U relaxation (28 atoms, 64 k-points, spin-polarised, 5 steps): 23 s on 16 vCPUs (AMD EPYC).", "PBEsol+U single point with band energies, 3 runs (28 atoms, 147 k-points, spin-polarised): from 25 s (bands at 22 k-points) to 52 s (bands at 150 k-points) on 16 vCPUs (AMD EPYC), summing to 1.9 min.", "PBEsol+U DFPT permittivity and Born charges with their ground state (28 atoms, 147 k-points, further k-points of its own for the field's response, spin-polarised): 5.0 min on 16 vCPUs (AMD EPYC).", "phono3py and FourPhonon, phonon Boltzmann transport with three-phonon scattering and randomly sampled four-phonon processes, after a fit of force constants to given forces (14 atoms, 630 three-phonon q-points): 4.5 min on 16 vCPUs (AMD EPYC).", "Together these used 19 vCPU-hours."]}}